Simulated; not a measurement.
{"formula": "NbMn", "space_group": "Pm-3m", "property": "orbital make-up of the electronic states", "method": {"name": "r²SCAN, with Löwdin's projections of the states", "program": "our DFT code", "known_error": "In our tests on 61 crystals, our DFT code and VASP agreed within 0.05 eV on a centre and 1 point on a share nine times in ten, but another choice of orbitals often changes a share by 10 to 60% of itself, and typically moves a centre by 0.1 eV, or by 0.3 for an early metal's d and 0.7 for a metal's p."}, "notes": ["Our DFT code projects the states on free atoms' orbitals, made orthogonal by Löwdin's method, and our own script averages over energy, so counts and shares are approximate.", "A shell's centre is the mean energy of the middle 80% of its filled states, over all its element's atoms, and its marks are the means around their 10% and 90% points. Its count includes its share of the bonds, so a formally empty shell has one too.", "Energies are from the Fermi level, and states are counted down to −12 eV, or −17 for Nb 4d. A shell may have gaps between its marks, so its centre is a mean and needn't be a level. Weight in a distant band can pull a mark far out, and the centre too.", "Densities of states are of both spins, and are converged to about 5%, except beside narrow peaks and in dips. Those at the Fermi level are averaged over about 0.1 eV, so beside a steep edge they take in its tail.", "The rest of the states lies in shells that aren't named, such as most elements' outer s, or in no orbital, as between the atoms. Most metals' empty p shells aren't projected on, so their neighbours' counts and shares take in part of that weight."], "structure": {"cell": {"a": 3.051}, "sites": [["Nb", "1a", 0, 0, 0], ["Mn", "1b", 0.5, 0.5, 0.5]], "relaxed_in": "r²SCAN", "starting_structure": "a calculated one, made by putting other elements into a structure from the Materials Project or the Crystallography Open Database and relaxing it with the learned potential PET-OMat"}, "values": {"filled_shells": {"Nb 4d": {"electrons_per_atom": 4.3, "centre_eV": -2.79, "lower_mark_eV": -4.4, "upper_mark_eV": -1.2}, "Mn 3d": {"electrons_per_atom": 5.9, "centre_eV": -1.91, "lower_mark_eV": -3.6, "upper_mark_eV": -0.8}}, "states_at_the_fermi_level_per_eV_per_atom": 0.3, "mean_states_per_eV_per_atom_in_ranges_from_the_fermi_level": {"−1.5 to 0 eV": 1.15, "−0.3 to 0 eV": 0.3, "0 to 0.3 eV": 0.3, "0 to 1.5 eV": 1.3}, "shares_at_the_fermi_level_percent": {"Mn 3d": 50, "Nb 4d": 30, "the rest": 20}, "states_at_the_fermi_level_per_eV_per_atom_of_its_element": {"Nb 4d": 0.18, "Mn 3d": 0.3}}, "ground_state": {"method": "r²SCAN", "program": "our DFT code", "energy_above_hull_meV_per_atom": 62, "magnetic_order": "none"}, "notes_on_the_results": {"notes": ["Within 1.5 eV of the Fermi level the density of states, per eV and atom and averaged over about 0.1 eV, is highest (3.19) at +1.10 eV. Within 1.5 eV of the Fermi level it is lowest (0.29) at −0.05 eV.", "The remaining notes are on the crystal's structure and ground state.", "Another structure of this formula, one built by analogy with a form of NbFe, in space group R-3m, lies 47 meV per atom below the crystal."]}, "run_times": {"this_property": ["Our DFT code, r²SCAN single point with density of states (2 atoms, 12×12×12 k-mesh, 21×21×21 k-mesh for the density of states): 5 s on 4 vCPUs (AMD EPYC)."]}}